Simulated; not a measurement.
{"formula": "NaMoSiO5", "space_group": "C2/c", "property": "refractive index and optical absorption", "method": {"name": "r²SCAN+U by independent particles, moved to HSE06's gap, without excitons, local fields, phonons or spin–orbit coupling", "program": "dft", "known_error": "We have no test on magnets, and in our tests on 54 other crystals with direct gaps over 1.2 eV, it missed the refractive index measured below the gap by 3% on average."}, "notes": ["In a magnet one shift for all transitions is crude, and those within an ion's own shell, which colour many such crystals, are missing.", "The onsets share the error of HSE06's gap. In our one test on a magnet of a 4d or 5d metal HSE06's gap was about 2 eV wider than the measured one, and in 44 magnetic insulators of 3d metals it missed by 0.7 eV on average.", "Coordinates of k are in the reciprocal axes of the conventional cell.", "The remaining notes are on the crystal's structure and ground state.", "The gap in r²SCAN+U may be too narrow, but a U on Mo or W can also open a gap in a crystal that is really a metal.", "r²SCAN+U can choose the wrong magnetic order, or give one to a crystal that really has none.", "A U can give moments to a compound with one d electron that really has none, as it does the metal SrVO₃, and VO₂, whose ions really pair."], "caution": "Some of these results are doubtful; see the notes after them.", "values": {"refractive_index_at_long_wavelengths": 2.25, "electronic_permittivity": 5.12, "refractive_index_at_589_nm": 1.84, "refractive_index_at_589_nm_by_polarisation": {"along c": 1.48, "perpendicular to the bc plane": 2.01, "along b": 2.03}, "birefringence_at_long_wavelengths": 0.493, "birefringence_at_589_nm": 0.55, "abbe_number": null, "onset_of_direct_absorption_at_1_per_μm_eV": 1.33, "onset_above_band_gap_eV": 0.54, "onset_of_direct_absorption_at_10_per_μm_eV": 1.6, "direct_absorption_at_589_nm_per_μm": 6.0, "efficiency_of_an_ideal_solar_cell_0.5_μm_thick_by_direct_absorption_percent": 15.6}, "structure": {"cell": {"a": 6.674, "b": 8.674, "c": 7.257, "beta": 114.84}, "sites": [["Na", "4e", 0, 0.331, 0.25], ["Mo", "4a", 0, 0, 0], ["Si", "4e", 0, 0.6836, 0.25], ["O", "4e", 0, 0.0654, 0.25], ["O", "8f", 0.0967, 0.2098, 0.6201], ["O", "8f", 0.1906, 0.432, 0.9006]], "relaxed_in": "r²SCAN+U (U = 2.7 eV on Mo)", "starting_structure": "a calculated one from the Alexandria database"}, "ground_state": {"method": "r²SCAN+U", "program": "dft", "energy_above_hull_meV_per_atom": 44, "magnetic_order": "ferromagnetic"}, "notes_on_the_results": {"notes": ["Every transition is moved up by 0.32 eV, which makes the least direct gap 1.30 eV, as in HSE06. The band gap in HSE06 is 0.79 eV, and without phonons nothing is absorbed between the two.", "The transition across r²SCAN+U's least direct gap, at a point near k = (0.11, 0.31, −0.08), is weak: its Kane energy 2|p|²/m is 0.05 eV, as a mean over polarisations. No transition at that point up to 3.0 eV higher has a mean Kane energy of 1 eV.", "Some polarisation reaches 1 per μm at 1.31 eV, and at 1.39 eV all of them do, a spread of 0.08 eV. The first polarisation lies along b and the last at 44° from a, 90° apart.", "Up to 8 eV, the mean ε₂, smoothed by 0.1 eV, has peaks of 4.0 at 1.7 eV, 4.2 at 3.9 eV and 5.1 at 4.7 eV.", "Light of 589 nm lies above the direct gap, so the index there is the real part of a complex one, which we haven't tested and which can change fast with the wavelength. The mean index rises by 0.1750 from 656 to 486 nm, for an Abbe number of 4.8, which doesn't count, since the crystal absorbs at or near those wavelengths.", "The mean indices, the absorption, its onsets and the efficiency are from n and k averaged over the three principal polarisations, whose permittivities are the eigenvalues of the complex tensor. The electronic permittivity is the mean of those eigenvalues in the static limit, and so needn't be the mean index squared. At 589 nm the three polarisations have indices of 1.48, 2.00 and 2.03, and coefficients 4πk/λ of 15, 1.6 and 1.3 per μm. The onsets that are given for single polarisations are for linear ones, which needn't be these. Where the polarisations differ much, a real film or powder can be far from their mean, depending on its grains' size and orientation.", "Sunlight (AM1.5G) offers 55.0 mA/cm² above the band gap of 0.79 eV, of which a film 500 nm thick on a mirror, with no reflection at its front, absorbs 34.2 by direct transitions. With only the radiative loss of a perfect absorber with that gap, a film's efficiency would be 15.6%. With so indirect a gap a real film also absorbs with a phonon's help, as silicon does, and could be far more efficient.", "HSE06 can hold up moments and open a false gap in a compound of a 4d or 5d metal that is really a metal, as many ruthenates and molybdates are."]}, "run_times": {"this_property": ["HSE06 single point with band energies, 2 runs (16 atoms, 45 k-points, bands at 8 k-points, spin-polarised): 44 to 50 s each on 16 vCPUs (Intel Xeon).", "PBEsol+U single point, 2 runs (16 atoms, 18 k-points, spin-polarised): 4 to 9 s each on 4 vCPUs.", "PBEsol+U search for the lowest filling of the orbitals (16 atoms, 18 k-points, spin-polarised, light settings): 84 s on 4 vCPUs (Intel Xeon).", "r²SCAN+U single point with independent-particle optics (16 atoms, 240 k-points, 112 bands, k·p interpolation between the k-points, spin-polarised): 39 s on 16 vCPUs (Intel Xeon).", "r²SCAN+U single point with independent-particle optics (16 atoms, 240 k-points, 1 k-point for the optics, 31 empty bands, spin-polarised): 45 s on 16 vCPUs (Intel Xeon).", "Together these used 54 vCPU-minutes."]}}